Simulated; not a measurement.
{"formula": "V5CrGa2", "space_group": "I4/mmm", "property": "magnetocrystalline anisotropy and orbital moments", "method": {"name": "r²SCAN with spin–orbit coupling, in the projected form, by second variation, summed by tetrahedra, without the spins' canting", "program": "dft", "known_error": "On 20 ferromagnetic metals in our tests, given their measured structures and orders, it had the measured easy direction for 16 and the anisotropy constant within a factor of two for 10, but another order can reverse its sign. r²SCAN has no unique form for spins that can tilt. On 60 random magnets with small cells, in the DFT code but with smearing, older PAW data and coarser k-meshes, the spin–orbit part in its multicollinear form, which we trust less, differed from the projected form's by a median of 21%, and had the other sign for 6."}, "notes": ["The anisotropy is for 0 K, and includes the dipolar energy. We haven't tested the orbital moments against measurements.", "The remaining notes are on the crystal's structure and ground state.", "r²SCAN puts the magnetic metals Cr, Fe and Co too low in energy beside many of their compounds, so one that has been made can seem unstable, most of all where that element is among its competing phases.", "r²SCAN can give a metal moments that are too large, or that the real one lacks, and can choose the wrong order."], "structure": {"cell": {"a": 4.316, "c": 11.466}, "sites": [["V", "2a", 0, 0, 0], ["V", "8g", 0, 0.5, 0.1163], ["Cr", "2b", 0, 0, 0.5], ["Ga", "4e", 0, 0, 0.2502]], "relaxed_in": "r²SCAN", "starting_structure": "a calculated one from the Alexandria database"}, "values": {"anisotropy_constant_MJ_per_m3": -0.17, "anisotropy_energy_meV_per_magnetic_atom": -0.028, "easy_plane_at_right_angles_to": "c", "direction_is_clear_of_the_k_point_error": true, "orbital_moments_μB": {"spins along c": {"V2": -0.013}, "spins along a": {"V2": -0.014}}}, "ground_state": {"method": "r²SCAN", "program": "dft", "energy_above_hull_meV_per_atom": 74, "magnetic_order": "antiferromagnetic"}, "notes_on_the_results": {"notes": ["In the calculated order, spins are opposed in all of the V2–V2 pairs at 2.67 Å and in 1/5 at 3.05 Å. An element's sites are numbered as they come in the structure. The real crystal's pattern can be another.", "Spin–orbit coupling is added to the collinear state by second variation. In r²SCAN the spin moments within atomic spheres are V2 ±0.80 μB.", "The spins lie in the plane at right angles to c. Along c they cost 0.0278 meV per magnetic atom more, so K = −0.167 MJ/m³, to within about 0.048 from the k-points and how they are summed.", "In meV per magnetic atom, the energy along a less that along c is made of −0.0135 from spin–orbit coupling in second variation with smearing, −0.0021 from removing the smearing and −0.0123 from the dipolar fields between the atoms (without a sample's shape). Half the change in each element's spin–orbit energy is V −0.0109, Cr −0.0064, Ga +0.0035. That splits what two elements cause together equally between them, and would add up to the first part if second order were exact.", "Orbital moments are means over a site's atoms, projected on orthogonalised (Löwdin) atomic orbitals, in second variation, and positive where parallel to the atom's spin.", "The dipolar part is summed over the spin density of the run without spin–orbit coupling. It leaves out each atom's field on itself, taking an atom to be all the points that lie nearest to it. With touching spheres as the atoms, it would be −0.0122 meV per magnetic atom, in place of −0.0123.", "In its projected form, r²SCAN sees the spin density only along the direction that is being tested, so a tilt of the spins away from that direction has no exchange field. Symmetry lets the spins cant when they lie along some of these directions. The projected form leaves out the energy of that canting, which can exceed the whole anisotropy, and reverse its sign.", "The finest k-mesh has 3,456 points. The directions' energies are summed on it by tetrahedra, which have no smearing but converge more slowly with the k-mesh. The density, the spin and orbital moments and the elements' shares have a Gaussian smearing of 0.1 eV. The PAW data and the cutoff, of 528 eV, are the defaults of the DFT code."]}, "run_times": {"this_property": ["r²SCAN single point (8 atoms, 432 k-points, spin-polarised): 28 s on 4 vCPUs (Intel Xeon).", "NumPy and SciPy, dipolar sum over the spin density: 4 s on 4 vCPUs (Intel Xeon).", "r²SCAN single point with force-theorem magnetic anisotropy, continued from the converged state (8 atoms, 432 k-points, 3,456-point k-mesh for the non-self-consistent bands, spin-polarised): 4.0 min on 4 vCPUs (Intel Xeon).", "Together these used 18 vCPU-minutes."]}}